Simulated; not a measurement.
{"material": "amorphous Si₇₉Al₂₁ oxide", "nominal_atomic_percent": {"Al": 7.25, "O": 65.46, "Si": 27.29}, "how_its_cells_were_made": "The learned potential PET-MAD-S 1.6 cooled 6 melts of about 100 atoms (starting temperature 3900 to 4400 K) at 86 to 97 K/ps, with its pressure corrected to DFT's, to 45% of their starting temperature, and then to 300 K in a few ps. VASP, in r²SCAN+rVV10 without spin, then relaxed each glass's atoms and volume at 0 K. Springs kept the hot anions from pairing. So fast a quench leaves more disorder than a real glass has, and the composition may really crystallise or unmix.", "cells": 6, "density": {"method": "The volume that VASP's r²SCAN+rVV10 gave after the learned potential's quench.", "known_error": "It was 4% from the measured density (root mean square) in 45 oxide glasses and dense films.", "g_per_cm3": 2.32}, "thermal_conductivity": {"method": "Calculated by the harmonic theory of Allen and Feldman, in r²SCAN+rVV10 without spin, by our plane-wave PAW DFT code. That relaxed each cell's atoms again at its volume, to 0.003 eV/Å, and found its force constants by perturbation theory, at 500 eV and Γ. They were interpolated to 4×4×4 wavevectors, with the long-ranged forces of the Born charges. A mode's diffusivity sums its couplings to the others by the heat flux, and we gave that sum's delta function a Gaussian's standard deviation of 1.4 to 1.6 meV, which is four spacings of the lower half of the modes. The modes have Bose–Einstein statistics, and the structure is frozen at every temperature. Anharmonicity, the long free paths of sound waves, any electrons' heat and a film's interfaces are left out.", "known_error": "It usually reads low, and it failed its check on films. For about 55 bulk oxide glasses at room temperature, it gave a median 0.8 of the measured value, and 0.65 to 1.1 for eight in ten. About a quarter of those were measured as diffusivities, which we multiplied by our own heat capacities. For 19 oxide and nitride films the median was 0.8 too, but that range was 0.5 to 1.6, and it predicted the changes between one laboratory's films no better than assuming none. In–Zn and In–Ga–Zn oxides read 0.45 to 0.75, and no oxide of Hf or Zr could be checked. Other temperatures are nearly unchecked, and the cold values can be much lower still, as Si₃N₄'s was at 100 K.", "numerical_tests": "In tests on three to fourteen oxide cells each, other k-points, a higher cutoff or HSE06 moved the value at 300 K by under 2%. Twice the atoms moved Al₂O₃'s by 2%, and SiO₂'s by −1 ± 8%. VASP's force constants, with our own sum, agreed within 3% in two cells.", "at_300_k_w_per_m_k": 0.923, "its_standard_error_over_the_cells": 0.03, "by_cell_at_300_k_w_per_m_k": {"1": 0.96, "2": 0.956, "3": 0.955, "4": 0.893, "5": 0.81, "6": 0.966}, "thermal_diffusivity_at_300_k_mm2_per_s": 0.534, "by_temperature_w_per_m_k": {"100 K": 0.449, "150 K": 0.631, "200 K": 0.759, "250 K": 0.853, "300 K": 0.923, "400 K": 1.02, "500 K": 1.08, "600 K": 1.12}}, "minimum_thermal_conductivity": {"method": "Cahill and Pohl's formula, for comparison, with the speeds of sound from Voigt's averages of VASP's r²SCAN+rVV10 elastic constants. For those a learned potential proposed how the ions follow a strain.", "known_error": "For about 75 oxides and nitrides, the value at 300 K was a median 1.0 times the measured one, and 0.7 to 1.6 for eight in ten. Such cells' Young's moduli average about a fifth under the measured ones, so the speeds are probably a tenth low.", "longitudinal_and_transverse_speeds_km_per_s": [5.96, 3.52], "at_300_k_w_per_m_k": 1.1, "at_high_temperature_w_per_m_k": 1.2}, "thermodynamics": {"method": "Our harmonic sums over the same r²SCAN+rVV10 modes of our DFT code, at constant volume.", "known_error": "They weren't checked against measurements. They leave out anharmonicity, expansion, the glass transition and the configurational entropy.", "heat_capacity_j_per_g_k": {"100 K": 0.262, "150 K": 0.415, "200 K": 0.545, "250 K": 0.654, "300 K": 0.745, "400 K": 0.884, "500 K": 0.978, "600 K": 1.04}, "vibrational_entropy_at_300_k_j_per_k_and_mole_of_atoms": 14.1, "zero_point_energy_mev_per_atom": 102.0}, "vibrations": {"method": "Our sums over the same harmonic r²SCAN+rVV10 modes and Allen–Feldman diffusivities of our DFT code, with the cells pooled. A participation ratio is 1 where all atoms share a mode's energy equally.", "known_error": "They weren't checked against measurements. In four cells of various glasses, VASP's wavenumbers agreed within about 5 cm⁻¹ (root mean square). So small a cell describes the lowest band poorly, and overstates a localised mode's participation ratio.", "columns": ["per cent of the modes", "their mean diffusivity in mm²/s", "per cent of the conductivity at 300 K", "their mean participation ratio at Γ", "per cent of the infrared intensity at Γ, by the Born charges of every cell"], "by_wavenumber_per_cm": {"0 to 100": [5.7, 0.956, 16.9, 0.47, 0.1], "100 to 200": [11.4, 0.785, 26.8, 0.51, 0.5], "200 to 300": [12.5, 0.611, 21.2, 0.48, 1.6], "300 to 400": [13.3, 0.463, 15.3, 0.48, 4.0], "400 to 500": [11.5, 0.327, 8.2, 0.46, 10.3], "500 to 600": [6.0, 0.298, 3.2, 0.37, 4.1], "600 to 700": [5.5, 0.386, 3.2, 0.35, 4.4], "700 to 800": [7.5, 0.297, 2.6, 0.31, 6.8], "800 to 900": [6.5, 0.17, 1.1, 0.23, 7.7], "900 to 1000": [2.4, 0.048, 0.1, 0.07, 6.2], "1000 to 1100": [8.4, 0.151, 0.6, 0.18, 37.7], "1100 to 1200": [7.0, 0.265, 0.7, 0.21, 13.7], "1200 to 1300": [2.3, 0.236, 0.2, 0.1, 2.8]}}, "dielectric_response": {"method": "Perturbation theory in r²SCAN+rVV10 by our DFT code, on a shifted 2×2×2 mesh, with the ions' part from the harmonic modes at Γ. One soft mode can dominate that part in a cell, so these are medians over every cell.", "known_error": "These weren't themselves checked against measurements. In 356 oxide cells both constants were a median 2% above those of a method in VASP, whose static constant erred by about 25% against measured oxides. That one was 1.6 to 1.8 times too high for five of nine films with much La or Zr, and only 0.4 to 0.6 of the four highest measured constants, those of Nb₂O₅, SrTa₂O₆, LaLuO₃ and a bismuth borate.", "electronic_dielectric_constant": 2.21, "static_dielectric_constant": 4.27, "mean_born_charges_e": {"Al": 2.64, "O": -1.62, "Si": 3.2}}, "run_times": ["r²SCAN+rVV10 relaxation, perturbation theory with a field and Allen–Feldman sums in our DFT code, 6 runs (96 to 104 atoms): 349 to 800 s each on 16 vCPUs (AMD EPYC)."]}